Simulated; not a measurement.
{"formula": "Ba1.5Sr1.5GeO", "space_group": "Pnma", "property": "random alloy", "of": {"alloy": "(Ba1-xSrx)3GeO", "x": 0.5}, "method": {"name": "r²SCAN+rVV10 on a special quasirandom cell of 80 atoms, at 0 K and without the entropy of mixing; the gap is HSE06's without spin–orbit coupling, self-consistent on one k-point, plus what a dense mesh adds in the end members, and with degenerate band edges averaged", "program": "The DFT code, and icet 4.0 for the arrangement", "known_error": "In our tests on 27 semiconductors to which it gave under 1 eV, HSE06 missed the measured gap by 0.2 eV on average; in 15 alloys, mostly of tetrahedral semiconductors, its bowing was 0.2 eV off on average."}, "notes": ["The gap with spin–orbit coupling is HSE06's, less the 0.02 eV that the coupling takes from the end members' gaps in r²SCAN+rVV10, in proportion.", "The distances are means over each shared site's 2 nearest atoms.", "Ba is spread evenly over 2 kinds of site, though real atoms may prefer one."], "structure": {"cell": {"a": 7.359, "b": 10.391, "c": 7.315}, "sites": [[{"Ba": 0.5, "Sr": 0.5}, "4c", 0.0105, 0.25, 0.0652], [{"Ba": 0.5, "Sr": 0.5}, "8d", 0.2207, 0.0339, 0.7206], ["Ge", "4c", 0.4756, 0.25, 0.9925], ["O", "4a", 0, 0, 0]], "relaxed_in": "r²SCAN+rVV10", "starting_structure": "one between the relaxed Ba3GeO and Sr3GeO, both begun in the structure of Ba3GeO, which is a calculated one from the Materials Project"}, "values": {"band_gap_eV": 0.6, "band_gap_with_spin_orbit_eV": 0.58, "gap_type": "direct", "valence_top_at": "Γ", "conduction_bottom_at": "Γ", "bowing_at_this_x_eV": 0.23, "end_members_gaps_in_this_structure_eV": {"Ba3GeO": 0.58, "Sr3GeO": 0.73}, "mixing_energy_meV_per_atom": 16.8, "interaction_parameter_eV_per_shared_site": 0.112, "formation_energy_eV_per_atom": -1.584, "density_g_per_cm3": 5.06, "volume_Å3_per_atom": 27.97, "volume_above_vegards_law_percent": 0.3, "mean_nearest_neighbour_distances_Å": {"Ba–O": 2.72, "Sr–O": 2.56}}, "ground_state": {"method": "r²SCAN+rVV10", "program": "dft", "energy_above_hull_meV_per_atom": 36}, "notes_on_the_results": {"notes": ["Among measured and predicted phases the hull is of Ba2Ge (Pnma), SrO (Fm-3m) and Sr3GeO (Pnma), and lies 19 meV per atom below the end members in this structure, from which the mixing energy is taken.", "The structure is the supercell's average, in Ba3GeO's symmetry, and the atoms lie up to 0.25 Å from its sites. A learned potential took the relaxation's first steps, and DFT finished it.", "The formation energy is relative to fcc Sr (ferromagnetic in r²SCAN+rVV10, unlike the real metal; the moments lower that metal by about 8 meV per Sr atom), bcc Ba, diamond Ge and O₂ molecules."]}, "run_times": {"this_property": ["r²SCAN+rVV10 single point, 2 runs (20 atoms): 23 s (72 k-points) and 28 s (3×3×3 k-mesh, spin-polarised) on 4 vCPUs.", "r²SCAN+rVV10 relaxation (20 atoms, 36 k-points, 4 steps): 65 s on 4 vCPUs (Intel Xeon Platinum 8259CL).", "r²SCAN+rVV10 single point with band energies, 6 runs: from 10 s (20 atoms, 36 k-points, bands at 4 k-points) to 2.9 min (80 atoms, 1 k-point, bands at 2 k-points) on 4 vCPUs, summing to 5.7 min.", "The learned potential PET-MAD, first guess at the structure, which DFT may not use (20 atoms): 16 s on 4 vCPUs (AMD EPYC).", "r²SCAN+rVV10 single point, 4 runs (20 atoms): from 15 s (32 k-points) to 33 s (24 k-points, spin-polarised) on 4 vCPUs (AMD EPYC), summing to 98 s.", "r²SCAN+rVV10 single point (20 atoms, 72 k-points): 14 s on 16 vCPUs (AMD EPYC).", "r²SCAN+rVV10 relaxation, 3 runs: from 10 s (20 atoms, 24 k-points, 4 steps) to 96 s (80 atoms, 2×2×2 k-mesh, 5 steps) on 16 vCPUs (AMD EPYC), summing to 2.0 min.", "r²SCAN+rVV10 single point with band energies, 2 runs (20 atoms, 54 k-points): 10 s (bands at 5 k-points) and 19 s (bands at 74 k-points) on 16 vCPUs (AMD EPYC).", "The learned potential PET-MAD, relaxations of the shaken end members, with the choice of their supercell (80 atoms): 60 s on 4 vCPUs (AMD EPYC).", "HSE06 single point with band energies, 2 runs (20 atoms, bands at 3 k-points): 37 s (24 k-points) and 68 s (32 k-points) on 32 vCPUs (Intel Xeon).", "HSE06 single point with band energies, 2 runs (20 atoms, 4 k-points, bands at 3 k-points): 98 s to 2.0 min each on 16 vCPUs (Intel Xeon).", "icet and the learned potential PET-MAD, search for a special quasirandom structure, and its relaxation to start DFT from (80 atoms): 52 s on 4 vCPUs (AMD EPYC).", "r²SCAN+rVV10+SOC single point with band energies, 2 runs (20 atoms, 4 k-points, bands at 3 k-points): 62 to 91 s each on 4 vCPUs (Intel Xeon).", "HSE06 single point with unfolded bands, 2 runs (80 atoms, 1 k-point, bands at 1 k-point): 18 to 39 min each on 16 vCPUs.", "Together these used 19 vCPU-hours.", "Its runs, timed or not, include those on its pure end members."]}}